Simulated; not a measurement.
{"material": "amorphous Si₀.₉Zn₀.₁O₁.₉ on 4H-SiC", "family": "amorphous insulators on GaN and silicon carbide", "design": {"channel": "4H-SiC", "host": "Si", "guest": "Zn", "share": 0.1, "nitrogen": 0}, "what": "band alignment of amorphous Si₀.₉Zn₀.₁O₁.₉ on 4H-SiC(0001)", "method": "The line-up is the mean of 10 stacks in r²SCAN, and the insulator's edges are the median of 6 vibrating cells in dielectric-dependent PBE0. All were quenched with the learned potential PET-MAD. The channel's edges are HSE06's, with spin–orbit coupling. The code is our DFT code, but for the channel's lattice and spin–orbit shift and the permittivity, which are VASP's. The interfaces are abrupt, with no interlayer. A stack has a gap if r²SCAN gives it over 0.3 eV at its one k-point. The others are averaged in, and the barriers are unsound if they are the majority. The optical permittivity is from r²SCAN in VASP.", "check_against_measurements": {"summary": "Barriers for holes were compared with 18 photoemission values from three groups, mostly of simple oxides on GaN. A change of insulator within one group's values was 0.63 eV off, against 1.03 eV for predicting no change, but among the metal oxides alone it was hardly better than predicting no change. Barriers for electrons failed the same check (1.6 eV off, no better than no change), and oxynitrides, the interface's own dipole and the other properties are unchecked.", "properties": {"barrier for holes": {"bar": "missed, with an error in a change of 0.63 eV, where 0.5 was allowed and predicting no change gives 1.03", "least_change_taken_as_resolved": "0.65 eV"}}, "failed": {"barrier for electrons": "an error in a change of 1.63 eV, against a bar of 0.50 and 1.60 for predicting no change"}}, "known_limit": "Against 12 measured cases on GaN and SiC, ten of this method's conduction edges were within about 0.8 eV, as often high as low. MgO's was about 3 eV too low, and that of an oxide of Al and Ti 1.5 eV too high. So a change in the barrier for electrons between insulators was no better than predicting none.", "caveats": ["By our own rule, a cell is partly crystallised if its cations' strongest Bragg peak is over half a perfect crystal's. Glassy ones have 0.15 to 0.4 of it, and some lie between.", "The hybrid's gaps of these glasses can miss those of real films by about 2 eV either way. Silica's is 9.9 eV against a measured 8.9 (Afanas'ev and Stesmans, 2000), and MgO's barriers on GaN are 2.3 eV for holes and 0.1 for electrons, against a measured 1.2 and 2.8 (Supardan and colleagues, 2019)."], "against_photoemission": "This very pair wasn't compared. In the check's SiO₂ on 4H-SiC, the insulator's conduction edge over the channel's valence edge is 0.13 eV above one group's measured value, and the barrier for holes is 0.88 eV above one group's measured value. This design may miss by another amount.", "percent_of_stacks_with_a_gap": 90.0, "channel_gap_ev": 3.137, "values": {"electron_barrier_ev": 2.182, "hole_barrier_ev": 3.582, "insulator_gap_ev": 8.901, "density_g_cm3": 2.321, "optical_permittivity": 2.149}, "standard_errors_of_sampling": {"electron_barrier_ev": 0.126, "hole_barrier_ev": 0.228, "insulator_gap_ev": 0.227, "density_g_cm3": 0.04, "optical_permittivity": 0.023}, "partly_crystallised_but_counted_with_the_rest": {"stacks": "0 of 10", "cells_of_the_glass": "0 of 6"}, "definitions": "The barrier for holes is the channel's valence edge less the insulator's, and that for electrons is the insulator's conduction edge less the channel's. By our own rule, the glass's valence edge passes over one filled level for every 20 anions, which in oxides usually puts it 0.2 to 0.7 eV under the highest, and with nitrogen can put it further. Its conduction edge passes over up to as many empty levels that are spread over fewer than ten atoms.", "run_times": ["r²SCAN and HSE06 on the channel's crystal in our DFT code (8 atoms): 8 s on 16 vCPUs (Intel Xeon).", "melt, quench and vibrations of the glass with PET-MAD, 6 runs (116 atoms): 1,247 to 2,965 s each on 4 vCPUs (AMD EPYC, Intel Xeon).", "r²SCAN relaxation of the glass in our DFT code, 6 runs (116 atoms): 167 to 259 s each on 16 vCPUs (AMD EPYC, Intel Xeon).", "levels of the glass in our DFT code, once with HSE06 and twice with dielectric-dependent PBE0, 6 runs (116 atoms): 216 to 389 s each on 16 vCPUs (AMD EPYC, Intel Xeon).", "melt and quench of the insulator on the channel with PET-MAD, 10 runs (290 atoms): 1,285 to 1,750 s each on 16 vCPUs (AMD EPYC).", "r²SCAN relaxation of the stack in our DFT code, 10 runs (386 atoms): 127 to 321 s each on 16 vCPUs (AMD EPYC, Intel Xeon)."]}